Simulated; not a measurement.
{"formula": "KLi6IrO6", "space_group": "R-3m", "property": "shifts of the vibrations at Γ with pressure", "method": {"name": "harmonic modes at Γ, from force constants by displacements in r²SCAN, in cells with 1% less and more volume, with the shape and atoms relaxed, in the same magnetic order", "program": "The DFT code, with our own scripts for the modes and their slopes", "known_error": "We haven't tested a magnet's slopes against measurement, but in 14 insulators without moments, half of 62 measured slopes, all under 10 cm⁻¹ per GPa, were met within 0.4."}, "notes": ["A Grüneisen parameter is −d ln ν/d ln V, and a slope is that times the frequency over the bulk modulus, both at zero pressure and 0 K.", "In our tests, two codes' Grüneisen parameters differed by up to 0.15 for lines above 170 cm⁻¹, and mostly by up to 0.4 for those from 90 to 150, and none under 90 was compared. For a line near 90 cm⁻¹ that pressure softens fast, they were −5.9 and −4.4.", "Polar modes are taken at their transverse frequencies.", "The magnetic order lowers the symmetry, and so splits some lines. Their means are given.", "The values leave out spin–orbit coupling.", "The remaining notes are on the crystal's structure and ground state.", "The magnetic orders were compared without spin–orbit coupling, which is strong on Ir, and can change which is lowest.", "r²SCAN can choose the wrong magnetic order, or give one to a crystal that really has none."], "caution": "The crystal's structure or ground state is in some doubt; see the notes after the results.", "structure": {"cell": {"a": 8.161, "c": 7.107}, "sites": [["K", "3a", 0, 0, 0], ["Li", "18g", 0.3393, 0, 0.5], ["Ir", "3b", 0, 0, 0.5], ["O", "18h", 0.1177, 0.8823, 0.6565]], "relaxed_in": "r²SCAN", "starting_structure": "a calculated one from the Materials Project"}, "values": {"highest_mode_slope_cm-1_per_GPa": 7.8, "highest_mode_gruneisen_parameter": 1.17, "least_gruneisen_parameter_of_modes_from_50_cm-1": -2.5, "modes": [{"frequency_cm-1": 97, "symmetry": "A2u", "allowed_in": "infrared", "gruneisen_parameter": 4.0, "slope_cm-1_per_GPa": 3.9, "kinetic_energy_and_motion": "K 87%"}, {"frequency_cm-1": 126, "symmetry": "Eu", "allowed_in": "infrared", "gruneisen_parameter": 2.1, "slope_cm-1_per_GPa": 2.6, "kinetic_energy_and_motion": "K 84%"}, {"frequency_cm-1": 134, "symmetry": "A2g", "allowed_in": "neither Raman nor infrared", "gruneisen_parameter": -2.5, "slope_cm-1_per_GPa": -3.4, "kinetic_energy_and_motion": "O 50%, Li 50%"}, {"frequency_cm-1": 264, "symmetry": "Eg", "allowed_in": "Raman", "gruneisen_parameter": 0.65, "slope_cm-1_per_GPa": 1.7, "kinetic_energy_and_motion": "O 95%"}, {"frequency_cm-1": 269, "symmetry": "A2u", "allowed_in": "infrared", "gruneisen_parameter": 0.35, "slope_cm-1_per_GPa": 0.9, "kinetic_energy_and_motion": "O 43%, Ir 30%, Li 27%"}, {"frequency_cm-1": 320, "symmetry": "A1g", "allowed_in": "Raman", "gruneisen_parameter": 0.16, "slope_cm-1_per_GPa": 0.5, "kinetic_energy_and_motion": "O 90%"}, {"frequency_cm-1": 331, "symmetry": "Eu", "allowed_in": "infrared", "gruneisen_parameter": 0.31, "slope_cm-1_per_GPa": 1.0, "kinetic_energy_and_motion": "O 49%, Ir 29%, Li 20%"}, {"frequency_cm-1": 348, "symmetry": "A2g", "allowed_in": "neither Raman nor infrared", "gruneisen_parameter": 3.25, "slope_cm-1_per_GPa": 11.2, "kinetic_energy_and_motion": "Li 73%, O 27%; stretches Li–O"}, {"frequency_cm-1": 349, "symmetry": "Eu", "allowed_in": "infrared", "gruneisen_parameter": 0.31, "slope_cm-1_per_GPa": 1.1, "kinetic_energy_and_motion": "Li 53%, O 44%"}, {"frequency_cm-1": 378, "symmetry": "Eg", "allowed_in": "Raman", "gruneisen_parameter": 1.48, "slope_cm-1_per_GPa": 5.6, "kinetic_energy_and_motion": "O 54%, Li 46%"}, {"frequency_cm-1": 394, "symmetry": "A2u", "allowed_in": "infrared", "gruneisen_parameter": 1.42, "slope_cm-1_per_GPa": 5.5, "kinetic_energy_and_motion": "Li 62%, O 32%"}, {"frequency_cm-1": 402, "symmetry": "Eu", "allowed_in": "infrared", "gruneisen_parameter": 1.31, "slope_cm-1_per_GPa": 5.2, "kinetic_energy_and_motion": "O 67%, Li 31%"}, {"frequency_cm-1": 441, "symmetry": "A1u", "allowed_in": "neither Raman nor infrared", "gruneisen_parameter": 2.21, "slope_cm-1_per_GPa": 9.7, "kinetic_energy_and_motion": "Li 90%; stretches Li–O"}, {"frequency_cm-1": 446, "symmetry": "A2u", "allowed_in": "infrared", "gruneisen_parameter": 1.8, "slope_cm-1_per_GPa": 8.0, "kinetic_energy_and_motion": "O 57%, Li 40%; stretches Ir–O and Li–O"}, {"frequency_cm-1": 448, "symmetry": "A2g", "allowed_in": "neither Raman nor infrared", "gruneisen_parameter": 1.17, "slope_cm-1_per_GPa": 5.2, "kinetic_energy_and_motion": "Li 77%, O 23%; stretches Li–O"}, {"frequency_cm-1": 449, "symmetry": "Eg", "allowed_in": "Raman", "gruneisen_parameter": 0.28, "slope_cm-1_per_GPa": 1.2, "kinetic_energy_and_motion": "Li 67%, O 33%"}, {"frequency_cm-1": 461, "symmetry": "A1u", "allowed_in": "neither Raman nor infrared", "gruneisen_parameter": 0.97, "slope_cm-1_per_GPa": 4.5, "kinetic_energy_and_motion": "O 90%"}, {"frequency_cm-1": 489, "symmetry": "Eu", "allowed_in": "infrared", "gruneisen_parameter": 2.08, "slope_cm-1_per_GPa": 10.1, "kinetic_energy_and_motion": "Li 52%, O 47%; stretches Li–O"}, {"frequency_cm-1": 543, "symmetry": "Eg", "allowed_in": "Raman", "gruneisen_parameter": 1.82, "slope_cm-1_per_GPa": 9.8, "kinetic_energy_and_motion": "Li 53%, O 47%; stretches Li–O"}, {"frequency_cm-1": 549, "symmetry": "A1g", "allowed_in": "Raman", "gruneisen_parameter": 1.55, "slope_cm-1_per_GPa": 8.4, "kinetic_energy_and_motion": "Li 87%; stretches Li–O"}, {"frequency_cm-1": 550, "symmetry": "A2u", "allowed_in": "infrared", "gruneisen_parameter": 1.16, "slope_cm-1_per_GPa": 6.3, "kinetic_energy_and_motion": "Li 56%, O 39%; stretches Li–O"}, {"frequency_cm-1": 556, "symmetry": "Eu", "allowed_in": "infrared", "gruneisen_parameter": 1.82, "slope_cm-1_per_GPa": 10.0, "kinetic_energy_and_motion": "O 53%, Li 44%; stretches Li–O"}, {"frequency_cm-1": 560, "symmetry": "Eg", "allowed_in": "Raman", "gruneisen_parameter": 1.54, "slope_cm-1_per_GPa": 8.6, "kinetic_energy_and_motion": "Li 74%, O 26%; stretches Li–O"}, {"frequency_cm-1": 606, "symmetry": "Eu", "allowed_in": "infrared", "gruneisen_parameter": 0.88, "slope_cm-1_per_GPa": 5.3, "kinetic_energy_and_motion": "Li 87%; stretches Li–O"}, {"frequency_cm-1": 624, "symmetry": "Eg", "allowed_in": "Raman", "gruneisen_parameter": 1.03, "slope_cm-1_per_GPa": 6.4, "kinetic_energy_and_motion": "Li 55%, O 45%; stretches Li–O"}, {"frequency_cm-1": 672, "symmetry": "A1g", "allowed_in": "Raman", "gruneisen_parameter": 1.17, "slope_cm-1_per_GPa": 7.8, "kinetic_energy_and_motion": "O 97%; stretches Ir–O"}], "bulk_modulus_GPa": 101, "percent_change_of_axes_for_1_percent_of_volume": {"a": 0.35, "c": 0.3}}, "ground_state": {"method": "r²SCAN", "program": "dft", "energy_above_hull_meV_per_atom": 0, "magnetic_order": "antiferromagnetic"}, "notes_on_the_results": {"notes": ["A separate calculation of its harmonic spectrum, by frozen waves, found no imaginary mode at its own wavevectors.", "The remaining notes are on the crystal's structure and ground state.", "A distortion to a lower symmetry strains the crystal by up to 1.4% and shifts atoms by up to 0.03 Å, which is averaged out in the structure that is given.", "Without a U, the gap in r²SCAN of a compound with moments on an open d shell can be several times too narrow.", "By the formula's charges, its Ir has four 5d electrons, and in an octahedron spin–orbit coupling usually leaves such an ion with no moment (J = 0). So the real crystal may well have no moments on Ir, and no order of them. In our tests K₂OsBr₆ and Ba₂YIrO₆ kept their moments even with the coupling, though both are really non-magnetic (Warzanowski et al., doi:10.1103/PhysRevB.108.125120, 2023; and Hammerath et al., arXiv:1707.06027, 2017)."]}, "run_times": {"this_property": ["r²SCAN relaxation in a fixed cell, 7 runs (28 atoms, 144 k-points, spin-polarised): from 21 s (2 steps) to 48 s (5 steps) on 16 vCPUs (AMD EPYC), summing to 4.1 min.", "r²SCAN finite-difference Γ-point phonons with their ground state, 3 runs (28 atoms, 144 k-points, spin-polarised): 8.1 to 30 min each on 16 vCPUs, summing to 51 min.", "Together these used 15 vCPU-hours."]}}